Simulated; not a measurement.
{"formula": "LaYAu2", "space_group": "Amm2", "property": "relaxed structure and formation energy", "method": {"name": "r²SCAN", "program": "our DFT code", "known_error": "On alloys and other crystals with few anions or none in our tests, it missed measured formation enthalpies by 0.05 eV per atom and volumes by 1.5% on average. Its competing phases and elements may have used any of our builds. Put on one zero, their energies agreed within 0.13 meV per atom in nine of ten, but about one magnetic run in fifty ended in another state."}, "notes": ["A learned potential took the relaxation's first steps, and DFT finished it. No distortion of lower symmetry was looked for, except any that an order of spins or orbitals brings, so the crystal may be unstable against one.", "The values with spin–orbit coupling rest on a further run, with no atom moved. All the others leave it out. In our tests on six compounds, our DFT code and VASP differed by 0.01 eV per atom on average in the coupling's effect on the formation energy.", "The hull is built from a list of measured and predicted phases of these elements, in the same method. Most of those were relaxed by a learned potential and then loosely by DFT, which in a few left the potential's cell as it was.", "In our tests the cohesive energies of 22 transition metals missed by 0.4 eV per atom on average, and a compound carries its elements' errors in proportion.", "The states at the Fermi level are averaged over about 0.1 eV.", "A label such as Au1 counts that element's sites, in the structure's order.", "The formation energy is relative to double hcp La, hcp Y (ferromagnetic in r²SCAN, unlike the real metal; the moments lower that metal by about 40 meV per Y atom) and fcc Au.", "Our list of phases has no other structure of this formula, so none was compared."], "values": {"formation_energy_eV_per_atom": -0.909, "energy_above_hull_meV_per_atom": 20, "cohesive_energy_eV_per_atom": 4.63, "band_gap_eV": 0.0, "states_at_fermi_level_per_eV_per_atom": 0.63, "unenhanced_sommerfeld_coefficient_mJ_per_K2_per_mol_of_atoms": 1.48, "density_g_per_cm3": 10.03, "volume_Å3_per_atom": 25.75, "magnetic_order": "none", "formation_energy_with_spin_orbit_eV_per_atom": -0.942, "band_gap_with_spin_orbit_eV": 0.0, "states_at_fermi_level_with_spin_orbit_per_eV_per_atom": 0.64, "dimensions_of_bonding": 3, "is_polar": true, "nearest_neighbours_Å": {"Au–Au": 3.08, "La–Au": 3.08, "Y–Au": 3.1}, "neighbours": {"La": "7 Au (1 at 3.08, 4 at 3.11 and 2 at 3.20 Å), 6 Y (2 at 3.88 and 4 at 3.98 Å) and 2 La at 3.88 Å", "Y": "7 Au (4 at 3.10, 1 at 3.12 and 2 at 3.17 Å)", "Au1": "2 Au at 3.08 Å, 3 La (1 at 3.08 and 2 at 3.20 Å) and 4 Y at 3.10 Å", "Au2": "2 Au at 3.08 Å, 4 La at 3.11 Å and 3 Y (1 at 3.12 and 2 at 3.17 Å)"}, "shortest_distances_of_other_pairs_Å": {"Y–Y": 3.88}, "lowest_mixture_of_other_formulas": [{"formula": "LaAu", "space_group": "Cmcm", "share_of_atoms": 0.5, "formation_energy_eV_per_atom": -0.9, "structure_is_from": "the Materials Project"}, {"formula": "YAu", "space_group": "Cmcm", "share_of_atoms": 0.5, "formation_energy_eV_per_atom": -0.957, "structure_is_from": "the Materials Project"}], "energy_above_that_mixture_meV_per_atom": 20}, "structure": {"cell": {"a": 4.718, "b": 3.881, "c": 11.249}, "sites": [["La", "2a", 0, 0, 0], ["Y", "2b", 0.5, 0, 0.2735], ["Au", "2a", 0, 0, 0.7263], ["Au", "2b", 0.5, 0, 0.5505]], "relaxed_in": "r²SCAN", "before_relaxation": {"source": "a calculated one from the Open Quantum Materials Database", "space_group": "Amm2", "cell": {"a": 4.76, "b": 3.835, "c": 11.232}, "sites": [["La", "2a", 0, 0, 0], ["Y", "2b", 0.5, 0, 0.2763], ["Au", "2a", 0, 0, 0.7273], ["Au", "2b", 0.5, 0, 0.5512]]}}, "notes_on_the_results": {"notes": ["The relaxed crystal is itself among the listed phases, one from OQMD.", "No lower state came from starting with parallel or opposed spins."]}, "run_times": {"relaxation_and_ground_state": ["The learned potential PET-MAD, first guess at the structure, which DFT may not use (4 atoms): 11 s on 4 vCPUs (AMD EPYC).", "Our DFT code, r²SCAN single point, 8 runs: from 8 s (4 atoms, 320 k-points, light settings) to 35 s (8 atoms, 160 k-points, spin-polarised, light settings) on 4 vCPUs (AMD EPYC), summing to 2.5 min.", "Our DFT code, r²SCAN single point, 2 runs (8 atoms, 192 k-points, spin-polarised, light settings): 13 to 16 s each on 16 vCPUs (AMD EPYC).", "Our DFT code, r²SCAN relaxation (4 atoms, 420 k-points, 5 steps): 19 s on 4 vCPUs (AMD EPYC).", "Our DFT code, r²SCAN relaxation (4 atoms, 1,920 k-points, 5 steps): 24 s on 16 vCPUs (AMD EPYC).", "Our DFT code, r²SCAN single point with band energies (4 atoms, 420 k-points, bands at 318 k-points): 22 s on 4 vCPUs (AMD EPYC).", "Our DFT code, r²SCAN single point with density of states (4 atoms, 1,296 k-points): 30 s on 4 vCPUs (AMD EPYC).", "Our DFT code, r²SCAN+SOC single point with density of states (4 atoms, 1,296 k-points): 30 s on 16 vCPUs (AMD EPYC).", "Together these used 38 vCPU-minutes."]}}